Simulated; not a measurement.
{"formula": "Sc11Al2Ge8", "space_group": "I4/mmm", "property": "Bader charges", "method": {"name": "r²SCAN, with Bader's analysis of the density", "program": "our DFT code", "known_error": "In our tests on over 100 crystals, our DFT code's and VASP's mean charges of an element differed by 0.01 e in the median, and by about 0.3 e at most, in perchlorates, where our DFT code's match a calculation with all the electrons."}, "notes": ["Sites are numbered by element in the order of the structure's list, and are given only where an element's atoms differ by 0.05 e or more.", "A Bader charge is not an oxidation state: in a salt it's usually smaller, and in an alloy it also counts how the atoms share the space.", "Our own script averages the atoms' charges, and gives any maximum of the density on a bond between two like atoms of a non-metal or metalloid to those atoms.", "Electrons between the atoms, as in an electride, count as an atom's unless the density has a maximum there."], "structure": {"cell": {"a": 10.397, "c": 15.009}, "sites": [["Sc", "4e", 0, 0, 0.3319], ["Sc", "8h", 0.1718, 0.1718, 0], ["Sc", "16n", 0, 0.2516, 0.1903], ["Sc", "16n", 0, 0.3361, 0.3977], ["Al", "8h", 0.3731, 0.3731, 0], ["Ge", "4d", 0, 0.5, 0.25], ["Ge", "4e", 0, 0, 0.12], ["Ge", "8i", 0.3522, 0, 0], ["Ge", "16m", 0.2036, 0.2036, 0.3293]], "relaxed_in": "r²SCAN", "starting_structure": "a calculated one from the Materials Project"}, "values": {"mean_charges_e": {"Sc": 1.48, "Al": -0.44, "Ge": -1.93}, "charges_of_unlike_sites_e": {"Sc1": 1.48, "Sc2": 1.5, "Sc3": 1.52, "Sc4": 1.44, "Ge1": -2.11, "Ge2": -2.19, "Ge3": -2.01, "Ge4": -1.78}, "mean_basin_volumes_Å3": {"Sc": 11.9, "Al": 19.8, "Ge": 29.3}}, "ground_state": {"method": "r²SCAN", "program": "our DFT code", "energy_above_hull_meV_per_atom": 0, "magnetic_order": "none"}, "run_times": {"this_property": ["Our DFT code, r²SCAN single point with Bader charges (42 atoms, 5×5×5 k-mesh): 46 s on 16 vCPUs (AMD EPYC)."]}}